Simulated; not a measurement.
{"formula": "LaCe2Cu2Al7", "space_group": "R-3m", "property": "Bader charges", "method": {"name": "r²SCAN, with Bader's analysis of the density", "program": "our DFT code", "known_error": "In our tests on over 100 crystals, our DFT code's and VASP's mean charges of an element differed by 0.01 e in the median, and by about 0.3 e at most, in perchlorates, where our DFT code's match a calculation with all the electrons."}, "notes": ["Sites are numbered by element in the order of the structure's list, and are given only where an element's atoms differ by 0.05 e or more.", "A Bader charge is not an oxidation state: in a salt it's usually smaller, and in an alloy it also counts how the atoms share the space.", "Our own script averages the atoms' charges, and gives any maximum of the density on a bond between two like atoms of a non-metal or metalloid to those atoms.", "Electrons between the atoms, as in an electride, count as an atom's unless the density has a maximum there.", "The remaining notes are on the crystal's structure and ground state.", "r²SCAN leaves the 4f electron of trivalent Ce at the Fermi level, which can make an insulator a metal. A partly filled 4f shell has several states in r²SCAN, and a calculation can end in one that is up to 0.1 eV per atom above the lowest.", "r²SCAN can give a metal moments that are too large, or that the real one lacks, and can choose the wrong order."], "caution": "The crystal's structure or ground state is in some doubt; see the notes after the results.", "values": {"mean_charges_e": {"La": 1.37, "Ce": 1.05, "Cu": -1.57, "Al": -0.05}, "charges_of_unlike_sites_e": {"Al1": -0.4, "Al2": 0.01}, "mean_basin_volumes_Å3": {"La": 22.4, "Ce": 22.4, "Cu": 21.1, "Al": 17.8}}, "structure": {"cell": {"a": 5.591, "c": 25.929}, "sites": [["La", "3a", 0, 0, 0], ["Ce", "6c", 0, 0, 0.143], ["Cu", "6c", 0, 0, 0.3358], ["Al", "3b", 0, 0, 0.5], ["Al", "18h", 0.1637, 0.8363, 0.256]], "relaxed_in": "r²SCAN", "starting_structure": "a calculated one from the Open Quantum Materials Database"}, "ground_state": {"method": "r²SCAN", "program": "our DFT code", "energy_above_hull_meV_per_atom": 0, "magnetic_order": "antiferromagnetic", "kind_of_order_is_decided_in_this_method": false}, "notes_on_the_results": {"notes": ["The remaining notes are on the crystal's structure and ground state.", "The magnetic order is undecided, since the states that were compared may fill their orbitals differently."]}, "run_times": {"this_property": ["Our DFT code, r²SCAN single point with Bader charges (24 atoms, 200 k-points, spin-polarised): 41 min on 16 vCPUs (Intel Xeon)."]}}